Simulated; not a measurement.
{"formula": "Sc5Pt2", "space_group": "Ibam", "property": "Bader charges", "method": {"name": "r²SCAN, with Bader's analysis of the density", "program": "our DFT code", "known_error": "In our tests on over 100 crystals, our DFT code's and VASP's mean charges of an element differed by 0.01 e in the median, and by about 0.3 e at most, in perchlorates, where our DFT code's match a calculation with all the electrons."}, "notes": ["Sites are numbered by element in the order of the structure's list, and are given only where an element's atoms differ by 0.05 e or more.", "A Bader charge is not an oxidation state: in a salt it's usually smaller, and in an alloy it also counts how the atoms share the space.", "Our own script averages the atoms' charges, and gives any maximum of the density on a bond between two like atoms of a non-metal or metalloid to those atoms.", "Electrons between the atoms, as in an electride, count as an atom's unless the density has a maximum there.", "The values leave out spin–orbit coupling."], "structure": {"cell": {"a": 6.59, "b": 13.698, "c": 6.358}, "sites": [["Sc", "4a", 0, 0, 0.25], ["Sc", "8g", 0, 0.2302, 0.25], ["Sc", "8j", 0.148, 0.4132, 0], ["Pt", "8j", 0.247, 0.6243, 0]], "relaxed_in": "r²SCAN", "starting_structure": "a calculated one from the Alexandria database"}, "values": {"mean_charges_e": {"Sc": 1.41, "Pt": -3.53}, "charges_of_unlike_sites_e": {"Sc1": 1.4, "Sc2": 1.46, "Sc3": 1.36}, "mean_basin_volumes_Å3": {"Sc": 12.7, "Pt": 40.0}}, "ground_state": {"method": "r²SCAN", "program": "our DFT code", "energy_above_hull_meV_per_atom": 25, "magnetic_order": "none"}, "run_times": {"this_property": ["Our DFT code, r²SCAN single point with Bader charges (14 atoms, 320 k-points): 17 s on 16 vCPUs (AMD EPYC)."]}}